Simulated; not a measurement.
{"formula": "Nb8W", "space_group": "I4/mmm", "property": "plasma frequency and Fermi velocity", "method": {"name": "r²SCAN", "program": "The DFT code and BoltzTraP2 26.3.1", "known_error": "In our tests on 28 metals, its plasma frequencies missed the measured ones by 13% in the median and were mostly too high, most of all in the magnets Fe and FeSn, at 1.7 and 2.6 times the measured."}, "notes": ["BoltzTraP2 interpolated the bands from 14847 irreducible k-points. The sums over the Fermi surface are at 300 K, without spin–orbit coupling. The plasma frequency is Drude's, unscreened. All electrons are taken to have one mean free path λ, which isn't calculated. Correlations that make electrons heavier are left out."], "values": {"plasma_frequency_eV": 7.27, "rms_fermi_velocity_1e5_m_per_s": 5.34, "resistivity_times_mean_free_path_1e-16_ohm_m2": 5.36, "lowest_plasma_frequency_eV": 6.82, "highest_plasma_frequency_eV": 8.08, "resistivity_times_mean_free_path_along_best_axis_1e-16_ohm_m2": 4.3, "resistivity_times_mean_free_path_along_worst_axis_1e-16_ohm_m2": 6.11}, "structure": {"cell": {"a": 9.873, "c": 3.279}, "sites": [["Nb", "8h", 0.3368, 0.3368, 0], ["Nb", "8i", 0.3331, 0, 0], ["W", "2a", 0, 0, 0]], "relaxed_in": "r²SCAN", "starting_structure": "a calculated one from the Alexandria database"}, "ground_state": {"method": "r²SCAN", "program": "dft", "energy_above_hull_meV_per_atom": 6, "magnetic_order": "none"}, "notes_on_the_results": {"notes": ["The plasma frequency is 6.82 eV in the ab plane and 8.08 along c, with a root mean square of 7.27.", "The resistivity times λ is 6.11 × 10⁻¹⁶ Ω m² in the ab plane and 4.30 along c, with a harmonic mean of 5.36."]}, "run_times": {"this_property": ["r²SCAN single point with band energies (9 atoms, 375 k-points, bands at 78 k-points): 14 s on 4 vCPUs (AMD EPYC).", "r²SCAN single point with band energies, 26 runs (9 atoms, 375 k-points): from 7 s (bands at 320 k-points) to 36 s (bands at 1,349 k-points) on 16 vCPUs (AMD EPYC), summing to 8.8 min.", "BoltzTraP2, band interpolation and Boltzmann transport, 5 runs (9 atoms, 13 bands): from 9 s (134 irreducible k-points) to 45 s (2,079 irreducible k-points) on 4 vCPUs (AMD EPYC), summing to 95 s.", "BoltzTraP2, band interpolation and Boltzmann transport, 2 runs (9 atoms, 13 bands): 2.8 min (5,832 irreducible k-points) and 22 min (14,847 irreducible k-points) on 32 vCPUs (AMD EPYC).", "Together these used 16 vCPU-hours."]}}